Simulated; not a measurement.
{"material": "amorphous B₂Ti₂O₇ on GaN", "family": "amorphous insulators on GaN and silicon carbide", "design": {"channel": "GaN", "host": "B", "guest": "Ti", "share": 0.5, "nitrogen": 0}, "what": "one periodic stack of amorphous B₂Ti₂O₇ and GaN(0001), with two interfaces", "formula": "Ga120Ti22B22H18N120O86", "method": "Quenched from the melt with the learned potential PET-MAD, and partly relaxed in r²SCAN with the channel's inner planes held. The barriers use this stack's line-up, HSE06 edges for the channel, and dielectric-dependent PBE0 edges for the vibrating glass. The channel is two mirrored halves, whose backs are capped with hydrogen and face each other across a gap.", "check_against_measurements": {"summary": "Barriers for holes were compared with 18 photoemission values from three groups, mostly of simple oxides on GaN. A change of insulator within one group's values was 0.63 eV off, against 1.03 eV for predicting no change, but among the metal oxides alone it was hardly better than predicting no change. Barriers for electrons failed the same check (1.6 eV off, no better than no change), and oxynitrides, the interface's own dipole and the other properties are unchecked.", "properties": {"barrier for holes": {"bar": "missed, with an error in a change of 0.63 eV, where 0.5 was allowed and predicting no change gives 1.03", "least_change_taken_as_resolved": "0.65 eV"}}, "failed": {"barrier for electrons": "an error in a change of 1.63 eV, against a bar of 0.50 and 1.60 for predicting no change"}}, "known_limit": "Against 12 measured cases on GaN and SiC, ten of this method's conduction edges were within about 0.8 eV, as often high as low. MgO's was about 3 eV too low, and that of an oxide of Al and Ti 1.5 eV too high. So a change in the barrier for electrons between insulators was no better than predicting none.", "caveats": ["By our own rule, a cell is partly crystallised if its cations' strongest Bragg peak is over half a perfect crystal's. Glassy ones have 0.15 to 0.4 of it, and some lie between.", "The hybrid's gaps of these glasses can miss those of real films by about 2 eV either way. Silica's is 9.9 eV against a measured 8.9 (Afanas'ev and Stesmans, 2000), and MgO's barriers on GaN are 2.3 eV for holes and 0.1 for electrons, against a measured 1.2 and 2.8 (Supardan and colleagues, 2019)."], "against_photoemission": "This very pair wasn't compared. In the check's TiO₂ on GaN, the insulator's conduction edge over the channel's valence edge is 0.53 eV above one group's measured value, and the barrier for holes is 0.34 eV above one group's measured value. This design may miss by another amount.", "quench_ps": 13.8, "partly_crystallised": false, "strongest_bragg_peak_of_the_cations": 0.245, "barriers_ev": {"electrons": 2.03, "holes": 0.988}, "r2scan_gap_at_one_k_point_ev": 1.532, "largest_force_left_ev_angstrom": 0.105, "structure_from_learned_potential": {"lattice_angstrom": [[9.567, 5.524, 0.0], [-9.567, 5.524, 0.0], [0.0, 0.0, 47.602]], "sites_fractional": [["Ga", 0.0022, 0.5009, 0.5903], ["Ga", 0.1648, 0.8357, 0.5885], ["Ga", 0.9922, 0.9931, 0.5877], ["Ga", 0.1639, 0.3302, 0.5884], ["Ga", 0.3253, 0.6639, 0.5871], ["Ga", 0.3306, 0.1622, 0.5868], ["Ga", 0.4975, 0.4974, 0.5904], ["Ga", 0.6614, 0.8301, 0.5902], ["Ga", 0.4971, 0.0008, 0.5895], ["Ga", 0.6616, 0.3291, 0.5917], ["Ga", 0.8294, 0.6633, 0.5891], ["Ga", 0.8313, 0.1653, 0.5899], ["N", 0.1621, 0.6686, 0.575], ["N", 0.3328, 0.9972, 0.5742], ["N", 0.162, 0.1614, 0.5755], ["N", 0.3303, 0.4983, 0.5763], ["N", 0.4948, 0.8313, 0.576], ["N", 0.4979, 0.3317, 0.576], ["N", 0.6623, 0.6646, 0.5763], ["N", 0.8266, 0.9962, 0.5757], ["N", 0.6653, 0.1651, 0.5766], ["N", 0.8306, 0.4942, 0.5775], ["N", 0.9954, 0.8296, 0.5753], ["N", 0.998, 0.3328, 0.5758], ["Ga", 0.1656, 0.6669, 0.5345], ["Ga", 0.3336, 0.9991, 0.5341], ["Ga", 0.166, 0.1659, 0.5345], ["Ga", 0.3335, 0.4996, 0.5349], ["Ga", 0.4998, 0.8337, 0.535], ["Ga", 0.5007, 0.3337, 0.5351], ["Ga", 0.666, 0.6666, 0.5353], ["Ga", 0.8319, 0.9995, 0.5349], ["Ga", 0.6666, 0.1667, 0.5354], ["Ga", 0.8329, 0.4985, 0.5358], ["Ga", 0.9994, 0.8326, 0.5346], ["Ga", 0.9994, 0.3334, 0.5351], ["N", 0.0, 0.5, 0.5214], ["N", 0.1667, 0.8333, 0.5214], ["N", 0.0, 0.0, 0.5214], ["N", 0.1667, 0.3333, 0.5214], ["N", 0.3333, 0.6667, 0.5214], ["N", 0.3333, 0.1667, 0.5214], ["N", 0.5, 0.5, 0.5214], ["N", 0.6667, 0.8333, 0.5214], ["N", 0.5, 0.0, 0.5214], ["N", 0.6667, 0.3333, 0.5214], ["N", 0.8333, 0.6667, 0.5214], ["N", 0.8333, 0.1667, 0.5214], ["Ga", 0.0, 0.5, 0.4803], ["Ga", 0.1667, 0.8333, 0.4803], ["Ga", 0.0, 0.0, 0.4803], ["Ga", 0.1667, 0.3333, 0.4803], ["Ga", 0.3333, 0.6667, 0.4803], ["Ga", 0.3333, 0.1667, 0.4803], ["Ga", 0.5, 0.5, 0.4803], ["Ga", 0.6667, 0.8333, 0.4803], ["Ga", 0.5, 0.0, 0.4803], ["Ga", 0.6667, 0.3333, 0.4803], ["Ga", 0.8333, 0.6667, 0.4803], ["Ga", 0.8333, 0.1667, 0.4803], ["N", 0.1667, 0.6667, 0.4669], ["N", 0.3333, 1.0, 0.4669], ["N", 0.1667, 0.1667, 0.4669], ["N", 0.3333, 0.5, 0.4669], ["N", 0.5, 0.8333, 0.4669], ["N", 0.5, 0.3333, 0.4669], ["N", 0.6667, 0.6667, 0.4669], ["N", 0.8333, 1.0, 0.4669], ["N", 0.6667, 0.1667, 0.4669], ["N", 0.8333, 0.5, 0.4669], ["N", 0.0, 0.8333, 0.4669], ["N", 1.0, 0.3333, 0.4669], ["Ga", 0.1667, 0.6667, 0.4257], ["Ga", 0.3333, 1.0, 0.4257], ["Ga", 0.1667, 0.1667, 0.4257], ["Ga", 0.3333, 0.5, 0.4257], ["Ga", 0.5, 0.8333, 0.4257], ["Ga", 0.5, 0.3333, 0.4257], ["Ga", 0.6667, 0.6667, 0.4257], ["Ga", 0.8333, 1.0, 0.4257], ["Ga", 0.6667, 0.1667, 0.4257], ["Ga", 0.8333, 0.5, 0.4257], ["Ga", 0.0, 0.8333, 0.4257], ["Ga", 1.0, 0.3333, 0.4257], ["N", 0.0, 0.5, 0.4123], ["N", 0.1667, 0.8333, 0.4123], ["N", 0.0, 0.0, 0.4123], ["N", 0.1667, 0.3333, 0.4123], ["N", 0.3333, 0.6667, 0.4123], ["N", 0.3333, 0.1667, 0.4123], ["N", 0.5, 0.5, 0.4123], ["N", 0.6667, 0.8333, 0.4123], ["N", 0.5, 0.0, 0.4123], ["N", 0.6667, 0.3333, 0.4123], ["N", 0.8333, 0.6667, 0.4123], ["N", 0.8333, 0.1667, 0.4123], ["Ga", 0.0, 0.5, 0.3712], ["Ga", 0.1667, 0.8333, 0.3712], ["Ga", 0.0, 0.0, 0.3712], ["Ga", 0.1667, 0.3333, 0.3712], ["Ga", 0.3333, 0.6667, 0.3712], ["Ga", 0.3333, 0.1667, 0.3712], ["Ga", 0.5, 0.5, 0.3712], ["Ga", 0.6667, 0.8333, 0.3712], ["Ga", 0.5, 0.0, 0.3712], ["Ga", 0.6667, 0.3333, 0.3712], ["Ga", 0.8333, 0.6667, 0.3712], ["Ga", 0.8333, 0.1667, 0.3712], ["N", 0.1667, 0.6667, 0.3577], ["N", 0.3333, 1.0, 0.3577], ["N", 0.1667, 0.1667, 0.3577], ["N", 0.3333, 0.5, 0.3577], ["N", 0.5, 0.8333, 0.3577], ["N", 0.5, 0.3333, 0.3577], ["N", 0.6667, 0.6667, 0.3577], ["N", 0.8333, 1.0, 0.3577], ["N", 0.6667, 0.1667, 0.3577], ["N", 0.8333, 0.5, 0.3577], ["N", 0.0, 0.8333, 0.3577], ["N", 1.0, 0.3333, 0.3577], ["H", 0.3333, 1.0, 0.3363], ["H", 0.1667, 0.1667, 0.3363], ["H", 0.3333, 0.5, 0.3363], ["H", 0.5, 0.8333, 0.3363], ["H", 0.6667, 0.6667, 0.3363], ["H", 0.6667, 0.1667, 0.3363], ["H", 0.8333, 0.5, 0.3363], ["H", 0.0, 0.8333, 0.3363], ["H", 1.0, 0.3333, 0.3363], ["Ga", 0.0015, 0.4996, 0.0012], ["Ga", 0.1643, 0.8321, 0.0011], ["Ga", 0.0013, 0.999, 0.0012], ["Ga", 0.1691, 0.3346, 0.9996], ["Ga", 0.3332, 0.6709, 0.0008], ["Ga", 0.3347, 0.1676, 0.0015], ["Ga", 0.5029, 0.4999, 0.0032], ["Ga", 0.6645, 0.8311, 0.0014], ["Ga", 0.5033, 0.0014, 0.0008], ["Ga", 0.6622, 0.3262, 0.0003], ["Ga", 0.8331, 0.6678, 0.0014], ["Ga", 0.8371, 0.1701, 0.001], ["N", 0.1653, 0.6666, 0.0145], ["N", 0.3334, 0.9989, 0.0129], ["N", 0.1675, 0.1685, 0.0134], ["N", 0.3345, 0.5026, 0.0127], ["N", 0.5001, 0.8349, 0.0143], ["N", 0.5014, 0.3323, 0.0152], ["N", 0.6676, 0.6673, 0.0152], ["N", 0.8333, 0.0001, 0.0127], ["N", 0.6699, 0.1663, 0.0145], ["N", 0.8309, 0.4967, 0.0121], ["N", 0.9997, 0.8324, 0.0149], ["N", 0.0048, 0.3354, 0.0142], ["Ga", 0.1665, 0.6667, 0.055], ["Ga", 0.3334, 0.9997, 0.0545], ["Ga", 0.1669, 0.1673, 0.0546], ["Ga", 0.3329, 0.5003, 0.0545], ["Ga", 0.5, 0.8337, 0.0549], ["Ga", 0.5006, 0.333, 0.0554], ["Ga", 0.6672, 0.6671, 0.0555], ["Ga", 0.8333, 0.0001, 0.0544], ["Ga", 0.6672, 0.1668, 0.055], ["Ga", 0.8328, 0.4993, 0.0542], ["Ga", 0.0001, 0.8332, 0.0552], ["Ga", 0.001, 0.3337, 0.0549], ["N", 0.0, 0.5, 0.068], ["N", 0.1667, 0.8333, 0.068], ["N", 0.0, 0.0, 0.068], ["N", 0.1667, 0.3333, 0.068], ["N", 0.3333, 0.6667, 0.068], ["N", 0.3333, 0.1667, 0.068], ["N", 0.5, 0.5, 0.068], ["N", 0.6667, 0.8333, 0.068], ["N", 0.5, 0.0, 0.068], ["N", 0.6667, 0.3333, 0.068], ["N", 0.8333, 0.6667, 0.068], ["N", 0.8333, 0.1667, 0.068], ["Ga", 0.0, 0.5, 0.1091], ["Ga", 0.1667, 0.8333, 0.1091], ["Ga", 0.0, 0.0, 0.1091], ["Ga", 0.1667, 0.3333, 0.1091], ["Ga", 0.3333, 0.6667, 0.1091], ["Ga", 0.3333, 0.1667, 0.1091], ["Ga", 0.5, 0.5, 0.1091], ["Ga", 0.6667, 0.8333, 0.1091], ["Ga", 0.5, 0.0, 0.1091], ["Ga", 0.6667, 0.3333, 0.1091], ["Ga", 0.8333, 0.6667, 0.1091], ["Ga", 0.8333, 0.1667, 0.1091], ["N", 0.1667, 0.6667, 0.1226], ["N", 0.3333, 1.0, 0.1226], ["N", 0.1667, 0.1667, 0.1226], ["N", 0.3333, 0.5, 0.1226], ["N", 0.5, 0.8333, 0.1226], ["N", 0.5, 0.3333, 0.1226], ["N", 0.6667, 0.6667, 0.1226], ["N", 0.8333, 1.0, 0.1226], ["N", 0.6667, 0.1667, 0.1226], ["N", 0.8333, 0.5, 0.1226], ["N", 0.0, 0.8333, 0.1226], ["N", 1.0, 0.3333, 0.1226], ["Ga", 0.1667, 0.6667, 0.1637], ["Ga", 0.3333, 1.0, 0.1637], ["Ga", 0.1667, 0.1667, 0.1637], ["Ga", 0.3333, 0.5, 0.1637], ["Ga", 0.5, 0.8333, 0.1637], ["Ga", 0.5, 0.3333, 0.1637], ["Ga", 0.6667, 0.6667, 0.1637], ["Ga", 0.8333, 1.0, 0.1637], ["Ga", 0.6667, 0.1667, 0.1637], ["Ga", 0.8333, 0.5, 0.1637], ["Ga", 0.0, 0.8333, 0.1637], ["Ga", 1.0, 0.3333, 0.1637], ["N", 0.0, 0.5, 0.1771], ["N", 0.1667, 0.8333, 0.1771], ["N", 0.0, 0.0, 0.1771], ["N", 0.1667, 0.3333, 0.1771], ["N", 0.3333, 0.6667, 0.1771], ["N", 0.3333, 0.1667, 0.1771], ["N", 0.5, 0.5, 0.1771], ["N", 0.6667, 0.8333, 0.1771], ["N", 0.5, 0.0, 0.1771], ["N", 0.6667, 0.3333, 0.1771], ["N", 0.8333, 0.6667, 0.1771], ["N", 0.8333, 0.1667, 0.1771], ["Ga", 0.0, 0.5, 0.2182], ["Ga", 0.1667, 0.8333, 0.2182], ["Ga", 0.0, 0.0, 0.2182], ["Ga", 0.1667, 0.3333, 0.2182], ["Ga", 0.3333, 0.6667, 0.2182], ["Ga", 0.3333, 0.1667, 0.2182], ["Ga", 0.5, 0.5, 0.2182], ["Ga", 0.6667, 0.8333, 0.2182], ["Ga", 0.5, 0.0, 0.2182], ["Ga", 0.6667, 0.3333, 0.2182], ["Ga", 0.8333, 0.6667, 0.2182], ["Ga", 0.8333, 0.1667, 0.2182], ["N", 0.1667, 0.6667, 0.2317], ["N", 0.3333, 1.0, 0.2317], ["N", 0.1667, 0.1667, 0.2317], ["N", 0.3333, 0.5, 0.2317], ["N", 0.5, 0.8333, 0.2317], ["N", 0.5, 0.3333, 0.2317], ["N", 0.6667, 0.6667, 0.2317], ["N", 0.8333, 1.0, 0.2317], ["N", 0.6667, 0.1667, 0.2317], ["N", 0.8333, 0.5, 0.2317], ["N", 0.0, 0.8333, 0.2317], ["N", 1.0, 0.3333, 0.2317], ["H", 0.3333, 1.0, 0.2531], ["H", 0.1667, 0.1667, 0.2531], ["H", 0.3333, 0.5, 0.2531], ["H", 0.5, 0.8333, 0.2531], ["H", 0.6667, 0.6667, 0.2531], ["H", 0.6667, 0.1667, 0.2531], ["H", 0.8333, 0.5, 0.2531], ["H", 0.0, 0.8333, 0.2531], ["H", 1.0, 0.3333, 0.2531], ["O", 0.0336, 0.7947, 0.8747], ["O", 0.1908, 0.1475, 0.7641], ["O", 0.6242, 0.1264, 0.785], ["O", 0.2114, 0.2607, 0.7078], ["O", 0.2723, 0.5115, 0.7235], ["O", 0.0309, 0.3026, 0.6776], ["B", 0.9232, 0.2628, 0.6972], ["O", 0.2963, 0.2521, 0.8364], ["O", 0.1134, 0.3453, 0.7655], ["O", 0.8271, 0.5837, 0.884], ["B", 0.3877, 0.3177, 0.8147], ["O", 0.5326, 0.0204, 0.9623], ["O", 0.762, 0.5883, 0.7675], ["O", 0.9651, 0.9922, 0.6265], ["O", 0.5735, 0.6904, 0.7714], ["O", 0.8662, 0.2172, 0.9633], ["O", 0.4927, 0.4838, 0.628], ["Ti", 0.1583, 0.6718, 0.941], ["O", 0.3594, 0.2022, 0.9637], ["B", 0.53, 0.8691, 0.7045], ["O", 0.6001, 0.1538, 0.9207], ["O", 0.2704, 0.6021, 0.8709], ["O", 0.3255, 0.1193, 0.6246], ["O", 0.3828, 0.4896, 0.6699], ["Ti", 0.4674, 0.3403, 0.9413], ["O", 0.6564, 0.7544, 0.8724], ["O", 0.4238, 0.0309, 0.835], ["B", 0.3241, 0.9464, 0.8531], ["O", 0.3142, 0.3326, 0.9241], ["Ti", 0.7601, 0.9013, 0.8937], ["O", 0.9313, 0.8186, 0.6634], ["B", 0.328, 0.7159, 0.8509], ["O", 0.8533, 0.5823, 0.6705], ["O", 0.4676, 0.2737, 0.8023], ["Ti", 0.1912, 0.9918, 0.7538], ["Ti", 0.2373, 0.3123, 0.7459], ["O", 0.3923, 0.4438, 0.8087], ["O", 0.6695, 0.4496, 0.718], ["O", 0.6215, 0.6665, 0.8273], ["O", 0.624, 0.2766, 0.962], ["B", 0.977, 0.9455, 0.6528], ["O", 0.4595, 0.8236, 0.6798], ["O", 0.5707, 0.6444, 0.7211], ["O", 0.0449, 0.0622, 0.6701], ["O", 0.3242, 0.7092, 0.963], ["O", 0.0956, 0.9606, 0.7185], ["Ti", 0.0068, 0.187, 0.6452], ["O", 0.1619, 0.3432, 0.9601], ["B", 0.7057, 0.2672, 0.9071], ["B", 0.0387, 0.1926, 0.8896], ["B", 0.2471, 0.9909, 0.6385], ["O", 0.1303, 0.805, 0.9623], ["O", 0.5694, 0.15, 0.7381], ["B", 0.8678, 0.6841, 0.6523], ["O", 0.6241, 0.7876, 0.9637], ["O", 0.824, 0.6917, 0.9631], ["Ti", 0.4626, 0.1057, 0.7996], ["O", 0.2729, 0.0133, 0.667], ["B", 0.5887, 0.1477, 0.9494], ["O", 0.0526, 0.8322, 0.7698], ["B", 0.7148, 0.478, 0.897], ["B", 0.6392, 0.1139, 0.7569], ["Ti", 0.2276, 0.4493, 0.688], ["B", 0.4891, 0.1399, 0.7154], ["Ti", 0.6111, 0.5346, 0.7431], ["O", 0.0097, 0.6833, 0.9185], ["O", 0.6365, 0.9276, 0.9134], ["B", 0.4396, 0.4285, 0.653], ["O", 0.6692, 0.3415, 0.8896], ["Ti", 0.0025, 0.8545, 0.94], ["O", 0.2853, 0.809, 0.857], ["B", 0.5741, 0.643, 0.8542], ["Ti", 0.2735, 0.4015, 0.8469], ["Ti", 0.4882, 0.1872, 0.6531], ["Ti", 0.1411, 0.4871, 0.7881], ["B", 0.1894, 0.302, 0.9345], ["O", 0.411, 0.7209, 0.8304], ["O", 0.5298, 0.4924, 0.9646], ["O", 0.5056, 0.6519, 0.9225], ["O", 0.6422, 0.497, 0.9186], ["Ti", 0.9464, 0.6448, 0.7647], ["O", 0.6696, 0.9626, 0.7029], ["O", 0.4568, 0.5244, 0.8628], ["O", 0.0533, 0.5219, 0.6275], ["O", 0.4385, 0.314, 0.6648], ["Ti", 0.8354, 0.4909, 0.7025], ["O", 0.919, 0.0698, 0.8847], ["B", 0.1409, 0.9194, 0.8855], ["O", 0.8914, 0.1441, 0.7116], ["O", 0.3065, 0.6731, 0.6272], ["O", 0.1578, 0.3045, 0.6269], ["O", 0.728, 0.0684, 0.7487], ["O", 0.6217, 0.8238, 0.6283], ["O", 0.4828, 0.9876, 0.6293], ["O", 0.8201, 0.8123, 0.9199], ["O", 0.019, 0.985, 0.9633], ["O", 0.4602, 0.8214, 0.7293], ["O", 0.1341, 0.2843, 0.8725], ["O", 0.5418, 0.1599, 0.6887], ["Ti", 0.4371, 0.6567, 0.7422], ["O", 0.313, 0.7468, 0.9125], ["B", 0.2415, 0.6179, 0.8977], ["O", 0.1655, 0.8663, 0.6266], ["Ti", 0.4772, 0.8294, 0.6425], ["O", 0.1201, 0.9608, 0.9116], ["O", 0.8607, 0.338, 0.7017], ["O", 0.0176, 0.5508, 0.7847], ["O", 0.6262, 0.2869, 0.6294], ["O", 0.8172, 0.6544, 0.6264], ["Ti", 0.4918, 0.7919, 0.9348], ["B", 0.9571, 0.6845, 0.8919], ["B", 0.7599, 0.0569, 0.7217], ["O", 0.0273, 0.5066, 0.9618], ["O", 0.062, 0.233, 0.9194], ["O", 0.8564, 0.1688, 0.6283], ["O", 0.9592, 0.6055, 0.7281], ["O", 0.1384, 0.519, 0.9148], ["O", 0.8437, 0.3152, 0.913], ["O", 0.33, 0.9945, 0.7764], ["B", 0.1742, 0.5853, 0.6416], ["O", 0.2606, 0.997, 0.8711], ["O", 0.3531, 0.1075, 0.7208], ["Ti", 0.2026, 0.09, 0.6954], ["O", 0.1615, 0.439, 0.8239], ["Ti", 0.9768, 0.3399, 0.9384], ["Ti", 0.4795, 0.6374, 0.8034], ["Ti", 0.6691, 0.6648, 0.9409], ["O", 0.4246, 0.4176, 0.7528], ["O", 0.3211, 0.6176, 0.7772], ["O", 0.1863, 0.5721, 0.6696]]}, "structure_after_r2scan": {"lattice_angstrom": [[9.567, 5.524, 0.0], [-9.567, 5.524, 0.0], [0.0, 0.0, 47.602]], "sites_fractional": [["Ga", 0.0068, 0.5031, 0.5904], ["Ga", 0.1683, 0.8382, 0.5886], ["Ga", 0.9955, 0.9953, 0.5884], ["Ga", 0.1671, 0.3323, 0.5879], ["Ga", 0.3297, 0.6675, 0.587], ["Ga", 0.3342, 0.1641, 0.5868], ["Ga", 0.4999, 0.4978, 0.5902], ["Ga", 0.6647, 0.831, 0.5896], ["Ga", 0.5007, 0.0021, 0.5891], ["Ga", 0.6643, 0.3306, 0.5914], ["Ga", 0.8327, 0.6657, 0.5893], ["Ga", 0.8352, 0.1674, 0.5899], ["N", 0.1656, 0.6711, 0.5749], ["N", 0.3362, 0.999, 0.5741], ["N", 0.165, 0.163, 0.5756], ["N", 0.334, 0.5009, 0.5762], ["N", 0.4988, 0.8337, 0.5755], ["N", 0.5008, 0.3326, 0.5755], ["N", 0.6647, 0.6647, 0.5762], ["N", 0.8303, 0.998, 0.5759], ["N", 0.6689, 0.167, 0.5766], ["N", 0.8343, 0.4968, 0.5779], ["N", 0.9992, 0.8324, 0.5754], ["N", 0.0012, 0.3347, 0.5757], ["Ga", 0.166, 0.6673, 0.5345], ["Ga", 0.3339, 0.9993, 0.5342], ["Ga", 0.1663, 0.1659, 0.5347], ["Ga", 0.334, 0.5001, 0.535], ["Ga", 0.5002, 0.8341, 0.5349], ["Ga", 0.5009, 0.3336, 0.535], ["Ga", 0.6663, 0.6666, 0.5353], ["Ga", 0.8325, 0.9998, 0.5351], ["Ga", 0.6671, 0.167, 0.5355], ["Ga", 0.8334, 0.499, 0.536], ["Ga", 1.0, 0.8332, 0.5348], ["Ga", 0.9997, 0.3337, 0.535], ["N", 0.0, 0.5, 0.5214], ["N", 0.1667, 0.8333, 0.5214], ["N", 0.0, 0.0, 0.5214], ["N", 0.1667, 0.3333, 0.5214], ["N", 0.3333, 0.6667, 0.5214], ["N", 0.3333, 0.1667, 0.5214], ["N", 0.5, 0.5, 0.5214], ["N", 0.6667, 0.8333, 0.5214], ["N", 0.5, 0.0, 0.5214], ["N", 0.6667, 0.3333, 0.5214], ["N", 0.8333, 0.6667, 0.5214], ["N", 0.8333, 0.1667, 0.5214], ["Ga", 0.0, 0.5, 0.4803], ["Ga", 0.1667, 0.8333, 0.4803], ["Ga", 0.0, 0.0, 0.4803], ["Ga", 0.1667, 0.3333, 0.4803], ["Ga", 0.3333, 0.6667, 0.4803], ["Ga", 0.3333, 0.1667, 0.4803], ["Ga", 0.5, 0.5, 0.4803], ["Ga", 0.6667, 0.8333, 0.4803], ["Ga", 0.5, 0.0, 0.4803], ["Ga", 0.6667, 0.3333, 0.4803], ["Ga", 0.8333, 0.6667, 0.4803], ["Ga", 0.8333, 0.1667, 0.4803], ["N", 0.1667, 0.6667, 0.4669], ["N", 0.3333, 1.0, 0.4669], ["N", 0.1667, 0.1667, 0.4669], ["N", 0.3333, 0.5, 0.4669], ["N", 0.5, 0.8333, 0.4669], ["N", 0.5, 0.3333, 0.4669], ["N", 0.6667, 0.6667, 0.4669], ["N", 0.8333, 1.0, 0.4669], ["N", 0.6667, 0.1667, 0.4669], ["N", 0.8333, 0.5, 0.4669], ["N", 0.0, 0.8333, 0.4669], ["N", 1.0, 0.3333, 0.4669], ["Ga", 0.1667, 0.6667, 0.4257], ["Ga", 0.3333, 1.0, 0.4257], ["Ga", 0.1667, 0.1667, 0.4257], ["Ga", 0.3333, 0.5, 0.4257], ["Ga", 0.5, 0.8333, 0.4257], ["Ga", 0.5, 0.3333, 0.4257], ["Ga", 0.6667, 0.6667, 0.4257], ["Ga", 0.8333, 1.0, 0.4257], ["Ga", 0.6667, 0.1667, 0.4257], ["Ga", 0.8333, 0.5, 0.4257], ["Ga", 0.0, 0.8333, 0.4257], ["Ga", 1.0, 0.3333, 0.4257], ["N", 0.0, 0.5, 0.4123], ["N", 0.1667, 0.8333, 0.4123], ["N", 0.0, 0.0, 0.4123], ["N", 0.1667, 0.3333, 0.4123], ["N", 0.3333, 0.6667, 0.4123], ["N", 0.3333, 0.1667, 0.4123], ["N", 0.5, 0.5, 0.4123], ["N", 0.6667, 0.8333, 0.4123], ["N", 0.5, 0.0, 0.4123], ["N", 0.6667, 0.3333, 0.4123], ["N", 0.8333, 0.6667, 0.4123], ["N", 0.8333, 0.1667, 0.4123], ["Ga", 0.0, 0.5, 0.3712], ["Ga", 0.1667, 0.8333, 0.3712], ["Ga", 0.0, 0.0, 0.3712], ["Ga", 0.1667, 0.3333, 0.3712], ["Ga", 0.3333, 0.6667, 0.3712], ["Ga", 0.3333, 0.1667, 0.3712], ["Ga", 0.5, 0.5, 0.3712], ["Ga", 0.6667, 0.8333, 0.3712], ["Ga", 0.5, 0.0, 0.3712], ["Ga", 0.6667, 0.3333, 0.3712], ["Ga", 0.8333, 0.6667, 0.3712], ["Ga", 0.8333, 0.1667, 0.3712], ["N", 0.1667, 0.6667, 0.3577], ["N", 0.3333, 1.0, 0.3577], ["N", 0.1667, 0.1667, 0.3577], ["N", 0.3333, 0.5, 0.3577], ["N", 0.5, 0.8333, 0.3577], ["N", 0.5, 0.3333, 0.3577], ["N", 0.6667, 0.6667, 0.3577], ["N", 0.8333, 1.0, 0.3577], ["N", 0.6667, 0.1667, 0.3577], ["N", 0.8333, 0.5, 0.3577], ["N", 0.0, 0.8333, 0.3577], ["N", 1.0, 0.3333, 0.3577], ["H", 0.3333, 1.0, 0.3363], ["H", 0.1667, 0.1667, 0.3363], ["H", 0.3333, 0.5, 0.3363], ["H", 0.5, 0.8333, 0.3363], ["H", 0.6667, 0.6667, 0.3363], ["H", 0.6667, 0.1667, 0.3363], ["H", 0.8333, 0.5, 0.3363], ["H", 0.0, 0.8333, 0.3363], ["H", 1.0, 0.3333, 0.3363], ["Ga", 0.0014, 0.5003, 0.0007], ["Ga", 0.1639, 0.8329, 0.0008], ["Ga", 0.001, 0.9999, 0.0007], ["Ga", 0.1685, 0.3351, 0.999], ["Ga", 0.3329, 0.6717, 0.0005], ["Ga", 0.3346, 0.1684, 0.0007], ["Ga", 0.5027, 0.5004, 0.0027], ["Ga", 0.6642, 0.8318, 0.0011], ["Ga", 0.5028, 0.0019, 0.0004], ["Ga", 0.6619, 0.3264, 0.9997], ["Ga", 0.8329, 0.6684, 0.0007], ["Ga", 0.8366, 0.1708, 0.0003], ["N", 0.165, 0.6673, 0.0143], ["N", 0.3333, 1.0, 0.0127], ["N", 0.1677, 0.1694, 0.0132], ["N", 0.3342, 0.503, 0.0125], ["N", 0.4999, 0.8356, 0.0141], ["N", 0.5013, 0.3329, 0.0148], ["N", 0.6674, 0.6678, 0.0149], ["N", 0.8331, 0.001, 0.0125], ["N", 0.6695, 0.1668, 0.0143], ["N", 0.8307, 0.4972, 0.0118], ["N", 0.9993, 0.8331, 0.0146], ["N", 0.0046, 0.336, 0.0139], ["Ga", 0.1664, 0.6668, 0.0549], ["Ga", 0.3334, 0.9999, 0.0543], ["Ga", 0.1669, 0.1675, 0.0544], ["Ga", 0.3328, 0.5003, 0.0543], ["Ga", 0.5, 0.8339, 0.0548], ["Ga", 0.5005, 0.333, 0.0551], ["Ga", 0.6672, 0.6671, 0.0552], ["Ga", 0.8333, 0.0003, 0.0542], ["Ga", 0.6672, 0.1668, 0.0548], ["Ga", 0.8326, 0.4993, 0.054], ["Ga", 0.9999, 0.8332, 0.055], ["Ga", 0.0009, 0.3337, 0.0546], ["N", 0.0, 0.5, 0.068], ["N", 0.1667, 0.8333, 0.068], ["N", 0.0, 0.0, 0.068], ["N", 0.1667, 0.3333, 0.068], ["N", 0.3333, 0.6667, 0.068], ["N", 0.3333, 0.1667, 0.068], ["N", 0.5, 0.5, 0.068], ["N", 0.6667, 0.8333, 0.068], ["N", 0.5, 0.0, 0.068], ["N", 0.6667, 0.3333, 0.068], ["N", 0.8333, 0.6667, 0.068], ["N", 0.8333, 0.1667, 0.068], ["Ga", 0.0, 0.5, 0.1091], ["Ga", 0.1667, 0.8333, 0.1091], ["Ga", 0.0, 0.0, 0.1091], ["Ga", 0.1667, 0.3333, 0.1091], ["Ga", 0.3333, 0.6667, 0.1091], ["Ga", 0.3333, 0.1667, 0.1091], ["Ga", 0.5, 0.5, 0.1091], ["Ga", 0.6667, 0.8333, 0.1091], ["Ga", 0.5, 0.0, 0.1091], ["Ga", 0.6667, 0.3333, 0.1091], ["Ga", 0.8333, 0.6667, 0.1091], ["Ga", 0.8333, 0.1667, 0.1091], ["N", 0.1667, 0.6667, 0.1226], ["N", 0.3333, 1.0, 0.1226], ["N", 0.1667, 0.1667, 0.1226], ["N", 0.3333, 0.5, 0.1226], ["N", 0.5, 0.8333, 0.1226], ["N", 0.5, 0.3333, 0.1226], ["N", 0.6667, 0.6667, 0.1226], ["N", 0.8333, 1.0, 0.1226], ["N", 0.6667, 0.1667, 0.1226], ["N", 0.8333, 0.5, 0.1226], ["N", 0.0, 0.8333, 0.1226], ["N", 1.0, 0.3333, 0.1226], ["Ga", 0.1667, 0.6667, 0.1637], ["Ga", 0.3333, 1.0, 0.1637], ["Ga", 0.1667, 0.1667, 0.1637], ["Ga", 0.3333, 0.5, 0.1637], ["Ga", 0.5, 0.8333, 0.1637], ["Ga", 0.5, 0.3333, 0.1637], ["Ga", 0.6667, 0.6667, 0.1637], ["Ga", 0.8333, 1.0, 0.1637], ["Ga", 0.6667, 0.1667, 0.1637], ["Ga", 0.8333, 0.5, 0.1637], ["Ga", 0.0, 0.8333, 0.1637], ["Ga", 1.0, 0.3333, 0.1637], ["N", 0.0, 0.5, 0.1771], ["N", 0.1667, 0.8333, 0.1771], ["N", 0.0, 0.0, 0.1771], ["N", 0.1667, 0.3333, 0.1771], ["N", 0.3333, 0.6667, 0.1771], ["N", 0.3333, 0.1667, 0.1771], ["N", 0.5, 0.5, 0.1771], ["N", 0.6667, 0.8333, 0.1771], ["N", 0.5, 0.0, 0.1771], ["N", 0.6667, 0.3333, 0.1771], ["N", 0.8333, 0.6667, 0.1771], ["N", 0.8333, 0.1667, 0.1771], ["Ga", 0.0, 0.5, 0.2182], ["Ga", 0.1667, 0.8333, 0.2182], ["Ga", 0.0, 0.0, 0.2182], ["Ga", 0.1667, 0.3333, 0.2182], ["Ga", 0.3333, 0.6667, 0.2182], ["Ga", 0.3333, 0.1667, 0.2182], ["Ga", 0.5, 0.5, 0.2182], ["Ga", 0.6667, 0.8333, 0.2182], ["Ga", 0.5, 0.0, 0.2182], ["Ga", 0.6667, 0.3333, 0.2182], ["Ga", 0.8333, 0.6667, 0.2182], ["Ga", 0.8333, 0.1667, 0.2182], ["N", 0.1667, 0.6667, 0.2317], ["N", 0.3333, 1.0, 0.2317], ["N", 0.1667, 0.1667, 0.2317], ["N", 0.3333, 0.5, 0.2317], ["N", 0.5, 0.8333, 0.2317], ["N", 0.5, 0.3333, 0.2317], ["N", 0.6667, 0.6667, 0.2317], ["N", 0.8333, 1.0, 0.2317], ["N", 0.6667, 0.1667, 0.2317], ["N", 0.8333, 0.5, 0.2317], ["N", 0.0, 0.8333, 0.2317], ["N", 1.0, 0.3333, 0.2317], ["H", 0.3333, 1.0, 0.2531], ["H", 0.1667, 0.1667, 0.2531], ["H", 0.3333, 0.5, 0.2531], ["H", 0.5, 0.8333, 0.2531], ["H", 0.6667, 0.6667, 0.2531], ["H", 0.6667, 0.1667, 0.2531], ["H", 0.8333, 0.5, 0.2531], ["H", 0.0, 0.8333, 0.2531], ["H", 1.0, 0.3333, 0.2531], ["O", 0.0319, 0.7968, 0.8743], ["O", 0.2171, 0.1741, 0.7632], ["O", 0.6422, 0.1555, 0.7864], ["O", 0.2356, 0.2848, 0.7077], ["O", 0.2981, 0.5376, 0.7222], ["O", 0.0487, 0.3169, 0.6779], ["B", 0.9447, 0.2838, 0.6982], ["O", 0.2998, 0.2667, 0.8342], ["O", 0.1275, 0.3658, 0.7629], ["O", 0.8273, 0.5844, 0.8843], ["B", 0.3966, 0.3381, 0.8136], ["O", 0.5305, 0.0197, 0.9618], ["O", 0.7833, 0.6162, 0.7653], ["O", 0.9752, 0.0027, 0.6272], ["O", 0.589, 0.7284, 0.7731], ["O", 0.8619, 0.2153, 0.9626], ["O", 0.5001, 0.4695, 0.6273], ["Ti", 0.1595, 0.6745, 0.941], ["O", 0.3575, 0.2009, 0.9628], ["B", 0.5558, 0.8931, 0.7053], ["O", 0.6034, 0.1537, 0.9205], ["O", 0.2687, 0.6133, 0.8703], ["O", 0.3367, 0.1244, 0.6245], ["O", 0.3959, 0.4981, 0.6681], ["Ti", 0.4642, 0.3415, 0.9408], ["O", 0.6573, 0.7622, 0.8729], ["O", 0.428, 0.0498, 0.836], ["B", 0.3273, 0.9625, 0.8536], ["O", 0.3132, 0.3359, 0.9236], ["Ti", 0.7633, 0.9071, 0.8941], ["O", 0.9526, 0.8354, 0.6643], ["B", 0.3315, 0.731, 0.8512], ["O", 0.8749, 0.5959, 0.6677], ["O", 0.4816, 0.2981, 0.8018], ["Ti", 0.2182, 0.0193, 0.7526], ["Ti", 0.2602, 0.3381, 0.7454], ["O", 0.3977, 0.4617, 0.8074], ["O", 0.6841, 0.4696, 0.7143], ["O", 0.6258, 0.676, 0.828], ["O", 0.6231, 0.2767, 0.9615], ["B", 0.999, 0.9618, 0.6531], ["O", 0.4892, 0.8423, 0.6804], ["O", 0.6005, 0.6777, 0.7218], ["O", 0.0769, 0.0823, 0.6689], ["O", 0.3238, 0.7092, 0.9629], ["O", 0.1254, 0.9895, 0.7172], ["Ti", 0.0186, 0.1985, 0.6456], ["O", 0.1602, 0.3444, 0.9597], ["B", 0.7064, 0.2699, 0.9072], ["B", 0.0392, 0.1987, 0.8885], ["B", 0.2613, 0.9965, 0.6387], ["O", 0.1313, 0.8082, 0.9622], ["O", 0.6006, 0.183, 0.7384], ["B", 0.8856, 0.7037, 0.6518], ["O", 0.6262, 0.7912, 0.9634], ["O", 0.8241, 0.691, 0.9626], ["Ti", 0.4786, 0.1304, 0.8009], ["O", 0.2943, 0.0205, 0.6669], ["B", 0.589, 0.1479, 0.949], ["O", 0.078, 0.8562, 0.7671], ["B", 0.7138, 0.4802, 0.8971], ["B", 0.6609, 0.141, 0.7585], ["Ti", 0.2462, 0.4665, 0.6878], ["B", 0.5174, 0.1635, 0.7156], ["Ti", 0.6349, 0.5558, 0.7406], ["O", 0.0116, 0.6872, 0.9183], ["O", 0.6374, 0.9312, 0.9137], ["B", 0.4457, 0.4258, 0.6528], ["O", 0.6653, 0.3425, 0.8902], ["Ti", 0.0015, 0.855, 0.9402], ["O", 0.2921, 0.8261, 0.8579], ["B", 0.5749, 0.6507, 0.8545], ["Ti", 0.2734, 0.4115, 0.8459], ["Ti", 0.5006, 0.1909, 0.6534], ["Ti", 0.1525, 0.5027, 0.7866], ["B", 0.188, 0.3052, 0.934], ["O", 0.4131, 0.736, 0.8305], ["O", 0.5273, 0.4926, 0.9641], ["O", 0.5055, 0.6551, 0.9224], ["O", 0.6399, 0.5008, 0.9182], ["Ti", 0.9673, 0.6698, 0.762], ["O", 0.6944, 0.9909, 0.7044], ["O", 0.4557, 0.5341, 0.8627], ["O", 0.0642, 0.5261, 0.6272], ["O", 0.4367, 0.3089, 0.6659], ["Ti", 0.8553, 0.5118, 0.7008], ["O", 0.9201, 0.0744, 0.884], ["B", 0.1362, 0.9233, 0.885], ["O", 0.9145, 0.1712, 0.7144], ["O", 0.3162, 0.6832, 0.6265], ["O", 0.1662, 0.3125, 0.6264], ["O", 0.7467, 0.091, 0.751], ["O", 0.6248, 0.8249, 0.6274], ["O", 0.4929, 0.993, 0.6288], ["O", 0.8192, 0.8123, 0.9197], ["O", 0.0153, 0.9871, 0.9629], ["O", 0.4813, 0.8444, 0.7297], ["O", 0.1327, 0.2904, 0.8713], ["O", 0.5649, 0.1743, 0.6886], ["Ti", 0.4597, 0.6809, 0.7427], ["O", 0.3132, 0.7515, 0.9127], ["B", 0.2415, 0.6241, 0.8974], ["O", 0.1757, 0.8727, 0.6267], ["Ti", 0.4874, 0.8366, 0.643], ["O", 0.112, 0.9621, 0.9112], ["O", 0.8827, 0.3608, 0.7007], ["O", 0.033, 0.57, 0.7816], ["O", 0.6343, 0.2926, 0.6292], ["O", 0.8303, 0.6842, 0.6263], ["Ti", 0.4935, 0.7963, 0.935], ["B", 0.9571, 0.6872, 0.8919], ["B", 0.7821, 0.0823, 0.724], ["O", 0.0265, 0.507, 0.9615], ["O", 0.0624, 0.2397, 0.9185], ["O", 0.8681, 0.1765, 0.628], ["O", 0.9809, 0.6336, 0.7253], ["O", 0.139, 0.5238, 0.9143], ["O", 0.8453, 0.3196, 0.9124], ["O", 0.3561, 0.0225, 0.7759], ["B", 0.1856, 0.5951, 0.6411], ["O", 0.255, 0.007, 0.8708], ["O", 0.3812, 0.1319, 0.7206], ["Ti", 0.2361, 0.1184, 0.6943], ["O", 0.1657, 0.451, 0.8229], ["Ti", 0.9746, 0.3416, 0.9384], ["Ti", 0.4889, 0.6587, 0.8037], ["Ti", 0.6687, 0.6676, 0.9405], ["O", 0.4494, 0.4512, 0.7518], ["O", 0.332, 0.6324, 0.7764], ["O", 0.2022, 0.5867, 0.6691]]}, "definitions": "The barrier for holes is the channel's valence edge less the insulator's, and that for electrons is the insulator's conduction edge less the channel's. By our own rule, the glass's valence edge passes over one filled level for every 20 anions, which in oxides usually puts it 0.2 to 0.7 eV under the highest, and with nitrogen can put it further. Its conduction edge passes over up to as many empty levels that are spread over fewer than ten atoms.", "run_times": ["r²SCAN and HSE06 on the channel's crystal (4 atoms): 11 s on 16 vCPUs (Intel Xeon).", "melt, quench and vibrations of the glass with PET-MAD, 6 runs (110 atoms): 1,914 to 2,860 s each on 4 vCPUs (AMD EPYC).", "r²SCAN relaxation of the glass in the DFT code, 6 runs (110 atoms): 242 to 987 s each on 16 vCPUs (AMD EPYC, Intel Xeon).", "levels of the glass in the DFT code, once with HSE06 and twice with dielectric-dependent PBE0, 6 runs (110 atoms): 272 to 730 s each on 16 vCPUs (AMD EPYC, Intel Xeon).", "melt and quench of the insulator on the channel with PET-MAD, 10 runs (298 atoms): 1,290 to 2,021 s each on 16 vCPUs (AMD EPYC).", "r²SCAN relaxation of the stack in the DFT code, 10 runs (388 atoms): 454 to 888 s each on 16 vCPUs (AMD EPYC)."]}